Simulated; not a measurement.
{"formula": "Ce5Ir4Sn10", "space_group": "P4/mbm", "property": "a calculation that gave no result", "of": {"calculation": "relaxation and ground state"}, "method": {"name": "r²SCAN", "program": "dft"}, "structure": {"cell": {"a": 14.207, "c": 4.711}, "sites": [["Ce", "2a", 0, 0, 0], ["Ce", "4h", 0.112, 0.612, 0.5], ["Ce", "4h", 0.3228, 0.8228, 0.5], ["Ir", "8i", 0.0262, 0.2461, 0], ["Sn", "4g", 0.4295, 0.9295, 0], ["Sn", "8i", 0.1555, 0.8021, 0], ["Sn", "8j", 0.0039, 0.1626, 0.5]], "relaxed_in": null, "starting_structure": "a calculated one from the Open Quantum Materials Database"}, "notes_on_the_results": {"notes": ["It was stopped before it finished."]}, "run_times": {"relaxation_and_ground_state": ["The learned potential PET-MAD, first guess at the structure, which DFT may not use (38 atoms): 10 s on 4 vCPUs (AMD EPYC).", "r²SCAN single point, 15 runs (spin-polarised): from 5.0 min (38 atoms, 81 k-points, light settings) to 38 min (76 atoms, 24 k-points, light settings) on 16 vCPUs, summing to 5.1 h.", "r²SCAN single point, 16 runs (spin-polarised): from 14 min (38 atoms, 81 k-points, light settings) to 68 min (76 atoms, 24 k-points, light settings) on 32 vCPUs, summing to 8.0 h.", "r²SCAN relaxation (38 atoms, 40 k-points, spin-polarised, 7 steps): 39 min on 16 vCPUs (Intel Xeon).", "r²SCAN single point, with its SCF unconverged, 55 runs (spin-polarised, light settings): from 9.5 min to 69 min (both of those: 38 atoms, 81 k-points) on 16 vCPUs, summing to 35 h.", "r²SCAN single point (38 atoms, 81 k-points, light settings): 14 s on 16 vCPUs (AMD EPYC).", "Together these used 911 vCPU-hours."]}}